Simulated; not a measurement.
{"formula": "Na3Ca2UTe6", "space_group": "C2/m", "property": "magnetic ground state among collinear orders", "method": {"name": "r²SCAN+rVV10", "program": "dft", "known_error": "On compounds of Ce, Yb and the actinides in our tests, it told rightly whether a magnet has a net moment or is an antiferromagnet in 29 of 41, and gave moments to 30 of 43 that have no magnetic order. Its competing phases and elements may have used any of our builds. Put on one zero, their energies agreed within 0.13 meV per atom in nine of ten, but about one magnetic run in fifty ended in another state."}, "notes": ["The moments are spins alone, and a site's is that within a sphere whose radius is about 0.4 of its atom's shortest bond.", "A label such as Te1 counts that element's sites, in the structure's order.", "The values with spin–orbit coupling rest on a further run, with no atom moved and the spins started along c. All the others leave it out. A small change in an actinide's spin doesn't show that the coupling matters little.", "A partly filled 5f shell has several states in r²SCAN, and a calculation can end in one that is up to 0.1 eV per atom above the lowest, with another gap and another ranking of the magnetic orders.", "The moments on uranium are the spins alone, without the orbital moment, which opposes the spin and is usually as large or larger. The real moments on uranium, and their order, may be quite different, or they may vanish.", "With moments on an open 5f shell, the gap in r²SCAN+rVV10 was typically one to two thirds of HSE06's in our tests, both without spin–orbit coupling, which may narrow them."], "caution": "Some of these results are doubtful; see the notes after them.", "values": {"magnetic_order": "antiferromagnetic", "kind_of_order_is_decided_in_this_method": true, "net_moment_μB_per_formula_unit": 0.0, "site_moments_μB": {"U": [1.7, -1.7], "Te1": [0.07, -0.07], "Te2": [0.07, -0.07]}, "with_spin_orbit": {"sizes_of_spin_moments_μB": {"U": 1.53}}, "without_it_on_the_same_k_points": {"sizes_of_spin_moments_μB": {"U": 1.71}}, "list_of_orders": [{"order": "the ground state's order (spins opposed in all of the U–U pairs at 7.72 Å and all at 7.80 Å)", "energy_meV_per_magnetic_atom": -12.8}, {"order": "spins opposed in half of the U–U pairs at 7.72 Å and none at 7.80 Å", "energy_meV_per_magnetic_atom": -11.6}, {"order": "spins opposed in half of the U–U pairs at 7.72 Å and all at 7.80 Å", "energy_meV_per_magnetic_atom": -10.9}, {"order": "spins opposed in all of the U–U pairs at 7.72 Å and none at 7.80 Å", "energy_meV_per_magnetic_atom": -9.8}, {"order": "parallel spins", "energy_meV_per_magnetic_atom": 0}]}, "structure": {"cell": {"a": 7.718, "b": 13.366, "c": 7.805, "beta": 109.29}, "sites": [["Na", "2a", 0, 0, 0], ["Na", "4g", 0, 0.3302, 0], ["Ca", "4h", 0, 0.1665, 0.5], ["U", "2d", 0, 0.5, 0.5], ["Te", "4i", 0.2615, 0, 0.7353], ["Te", "8j", 0.238, 0.3408, 0.7372]], "relaxed_in": "r²SCAN+rVV10", "starting_structure": "a calculated one from the Alexandria database"}, "ground_state": {"method": "r²SCAN+rVV10", "program": "dft", "energy_above_hull_meV_per_atom": 0}, "notes_on_the_results": {"notes": ["By their coarse meshes of k-points, the list's energies can be several meV off.", "Spins are opposed in 2/3 of the U–U pairs at 7.72 Å and in all at 7.80 Å. With its spins parallel, the net moment is 1.00 μB per formula unit, which counts the spin outside the spheres too.", "This is the lowest state found from seven collinear starts. The list's distances and energies, per U, are from rougher runs with fewer k-points, on the structure relaxed from parallel spins. With the full k-points, and relaxed only where that promised a gain, this state lies 12.8 meV per U below parallel spins. Relaxing this order promised next to no gain, so its structure is the one to which the parallel start relaxed. The list leaves out further states, from −7.8 up."]}}